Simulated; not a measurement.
{"formula": "VI2·2H2O", "space_group": "P-1", "property": "relaxed structure and formation energy", "method": {"name": "r²SCAN+U+rVV10 (U = 1 eV on V)", "program": "dft", "known_error": "On molecular and organic crystals with hydrogen in our tests, none with a Hubbard U, it put 14 formation energies 0.1 eV per atom below their measured enthalpies, and made volumes 5% too small, on average. Its competing phases and elements may have used any of our builds. Put on one zero, their energies agreed within 0.13 meV per atom in nine of ten, but about one magnetic run in fifty ended in another state."}, "notes": ["The values with spin–orbit coupling rest on a further run, with no atom moved and the spins started along c. All the others leave it out.", "The hull is built from a list of measured and predicted phases of these elements, in the same method. Most of those were relaxed by a learned potential and then loosely by DFT, which in a few left the potential's cell as it was.", "The energies of the metals with a U, and of O₂, F₂ and Cl₂, each have a shift that is fitted to measured formation enthalpies.", "The formation energy leaves out zero-point energy, which matters with so much hydrogen.", "A label such as H1 counts that element's sites, in the structure's order.", "Its gap is called direct or indirect in the zone of the magnetic cell, which is twice as large as the crystal's primitive cell and folds its bands.", "In our tests on oxides, the gap in r²SCAN with a U missed measured ones by 0.5 eV on average, and was about as often too wide as too narrow.", "r²SCAN+U+rVV10 can choose the wrong magnetic order, or give one to a crystal that really has none."], "caution": "Some of these results are doubtful; see the notes after them.", "structure": {"cell": {"a": 4.129, "b": 5.853, "c": 6.612, "alpha": 99.36, "beta": 104.59, "gamma": 93.05}, "sites": [["V", "1a", 0, 0, 0], ["O", "2i", 0.0608, 0.7183, 0.1685], ["H", "2i", 0.1221, 0.4015, 0.8502], ["H", "2i", 0.1687, 0.7521, 0.3206], ["I", "2i", 0.3781, 0.7732, 0.7278]], "relaxed_in": "r²SCAN+U+rVV10 (U = 1 eV on V)", "before_relaxation": {"source": "a calculated one from the Alexandria database", "space_group": "C2/m", "cell": {"a": 8.723, "b": 9.52, "c": 4.216, "beta": 104.27}, "sites": [["V", "2a", 0, 0, 0], ["O", "4g", 0, 0.2264, 0], ["H", "8j", 0.0809, 0.2878, 0.1357], ["I", "4i", 0.239, 0, 0.6166]]}}, "values": {"formation_energy_eV_per_atom": -1.005, "energy_above_hull_meV_per_atom": 0, "band_gap_eV": 2.68, "gap_is_direct": false, "least_direct_gap_eV": 2.79, "density_g_per_cm3": 3.73, "volume_Å3_per_atom": 16.87, "magnetic_order": "antiferromagnetic", "kind_of_order_is_decided_in_this_method": false, "net_moment_μB_per_formula_unit": 0.0, "formation_energy_with_spin_orbit_eV_per_atom": -0.998, "band_gap_with_spin_orbit_eV": 2.67, "dimensions_of_bonding": 1, "is_polar": false, "nearest_neighbours_Å": {"O–H": 0.97, "V–O": 2.13, "H–I": 2.59}, "neighbours": {"V": "2 O at 2.13 Å (180° apart) and 4 I (2 at 2.85 and 2 at 2.88 Å) [VO₂I₄ octahedron]", "O": "2 H at 0.97 Å (105° apart) and 1 V at 2.13 Å", "H1": "1 O at 0.97 Å, facing 1 I at 2.70 Å (O–H···I 150°)", "H2": "1 O at 0.97 Å, facing 1 I at 2.59 Å (O–H···I 169°)", "I": "1 H at 2.59 Å (bonded to another atom) and 2 V at 2.85 and 2.88 Å (V–I–V 92°)"}, "lowest_mixture_of_other_formulas": [{"formula": "(H3O)I·2H2O", "space_group": "Cc", "share_of_atoms": 0.543, "formation_energy_eV_per_atom": -0.937, "structure_is_by_analogy": true}, {"formula": "VI2", "space_group": "P-3m1", "share_of_atoms": 0.259, "formation_energy_eV_per_atom": -0.774, "structure_is_from": "the Materials Project"}, {"formula": "V(OH)3", "space_group": "R-3", "share_of_atoms": 0.173, "formation_energy_eV_per_atom": -1.631, "structure_is_by_analogy": true}, {"formula": "H2", "share_of_atoms": 0.025}], "energy_above_that_mixture_meV_per_atom": -13}, "notes_on_the_results": {"notes": ["DFT reaches this structure both by itself and after a learned potential has taken the relaxation's first steps. No distortion of lower symmetry was looked for, except any that an order of spins or orbitals brings, so the crystal may be unstable against one.", "The crystal's relaxation began in space group C2/m with 9 atoms in the primitive cell, and didn't keep that symmetry.", "Through its 2 O and 4 I, V shares edges with 2 V.", "The strongest bonds, judged by their lengths, form chains, and the shortest contact between those is H–H at 2.58 Å. Between atoms other than H it is O–O at 3.03 Å.", "The formation energy is relative to V's fitted energy, O₂'s fitted energy, H₂ molecules and solid I₂.", "No other structure of this formula was found to lie lower.", "The magnetic order is undecided, since the lowest states are too close to rank with confidence.", "The pattern of the opposed spins is in doubt, since the order that was lowest in rougher runs seems to lack a change of structure by which the ground state gained. The gap depends on the order: in r²SCAN+U+rVV10 and on the same k-points, another state, with a net moment of 3.0 μB per formula unit, has a gap that is 0.11 eV narrower.", "Occupations of the d shells' natural orbitals, out of 1 for each spin, with U = 1 eV on V: V, majority 0.99 × 3, 0.18, 0.15 and minority 0.13, 0.12, 0.03, 0.02 × 2."]}, "run_times": {"relaxation_and_ground_state": ["The learned potential PET-OMat, first guess at the structure, which DFT may not use (9 atoms): 11 s on 4 vCPUs (AMD EPYC).", "r²SCAN+U+rVV10 single point, 15 runs: from 5 s (9 atoms, 112 k-points, spin-polarised, light settings) to 13 s (9 atoms, 120 k-points, spin-polarised, light settings) on 4 vCPUs (AMD EPYC), summing to 2.1 min.", "r²SCAN+U+rVV10 single point, 15 runs (spin-polarised, light settings): from 4 s (18 atoms, 24 k-points) to 13 s (36 atoms, 20 k-points) on 16 vCPUs, summing to 1.9 min.", "r²SCAN+U+rVV10 relaxation, 12 runs (spin-polarised): from 5 s (9 atoms, 45 k-points, 2 steps) to 27 s (18 atoms, 140 k-points, 2 steps) on 16 vCPUs, summing to 3.2 min.", "r²SCAN+U+rVV10 single point with band energies, 4 runs (18 atoms, spin-polarised): from 9 s (24 k-points, bands at 15 k-points) to 23 s (140 k-points, bands at 126 k-points) on 16 vCPUs, summing to 67 s.", "r²SCAN+U+rVV10+SOC single point with band energies (18 atoms, 24 k-points, bands at 15 k-points): 21 s on 16 vCPUs (AMD EPYC).", "Together these used 1.9 vCPU-hours."]}}